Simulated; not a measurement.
{"formula": "Mg2CdO3", "space_group": "P-3m1", "property": "point defect", "of": {"defect": "Mg vacancy"}, "method": {"name": "HSE06 supercell at one k-point, with the atoms held where r²SCAN left them after a search in PBEsol, and corrected for its size", "program": "VASP 6.6.1, with our DFT code for the band gap and the permittivities, and pydefect 0.10.1 for the correction", "known_error": "This sort of defect wasn't checked systematically, but donors' levels deeper than 0.1 eV were 0.3 eV from measured ones on average, and anion vacancies' 0.5 eV; it binds localised holes less deeply than our study in r²SCAN, by up to 2 eV in the widest gaps."}, "notes": ["Charges from +2 to −2 were calculated, in a supercell of 72 atoms whose images lie 9.9 Å apart. There, at one mean-value k-point, away from Γ, VASP relaxed 35 defect structures with PBEsol, and then, with r²SCAN, the best at each charge that the defect held. A relaxation stops, often at its first step in the second functional, once it is predicted to gain under 4 meV more in the first or 8 meV in the second, and that gain is counted. One that runs out of steps may have up to 50 meV left. The size correction (after Kumagai and Oba) uses a static permittivity of 12.3 to 13.3 by axis.", "At a charge of 0 or above, the vacancy's holes can bond the anions around it in many ways. So further starting structures brought those anions together, or moved one towards the empty site. The most promising new structures, if any, were also relaxed in r²SCAN, and count where it finds them clearly lower. A still lower one isn't ruled out.", "Only the nearest neighbours are listed, so longer bonds may be left out.", "The remaining notes are on the crystal's structure and ground state.", "The gap in r²SCAN is typically 20 to 30% too narrow, by our tests."], "caution": "Some of these results are doubtful; see the notes after them.", "values": {"host_band_gap_eV": 3.65, "stable_charges": [2, -1, -2], "transition_levels": [{"charges": "+2/-1", "above_valence_band_eV": 0.79, "below_conduction_band_eV": 2.86}, {"charges": "-1/-2", "above_valence_band_eV": 1.03, "below_conduction_band_eV": 2.62}]}, "structure": {"cell": {"a": 3.08, "c": 7.702}, "sites": [["Mg", "2d", "1/3", "2/3", 0.344], ["Cd", "1a", 0, 0, 0], ["O", "1b", 0, 0, 0.5], ["O", "2d", "1/3", "2/3", 0.8055]], "relaxed_in": "r²SCAN", "starting_structure": "a calculated one from the Open Quantum Materials Database"}, "ground_state": {"method": "r²SCAN", "program": "our DFT code", "energy_above_hull_meV_per_atom": 53, "magnetic_order": "none"}, "notes_on_the_results": {"notes": ["VASP then ran HSE06 on five of the defect's structures and on the perfect cell, with the atoms held. Those are the states that were stable in r²SCAN or might become so, and the hybrid hasn't tested any other charge. The valence-band top is the perfect cell's highest level, moved by r²SCAN's step from its k-point to the true top, and the gap of 3.6 eV is HSE06's by our DFT code.", "As the Fermi level rises through the gap, the defect's charge goes from +2 to −1, then −2. (+2/−1) lies 0.79 eV above the valence-band top and 2.86 eV below the conduction-band bottom. It takes more than one electron at once (negative U), and there the charge +1 lies 0.18 eV higher and 0 lies 0.30 eV higher. (−1/−2) lies 1.03 eV above the valence-band top and 2.62 eV below the conduction-band bottom.", "Counting from the valence-band top, the study from r²SCAN's energies, in the same gap, has (+2/−1) unsettled at 0.58 eV; (−1/−2) at 1.63 eV. That study's energy at a charge of −1 isn't plain r²SCAN's, whose self-interaction tends to spread a carrier. The trapped hole's energy is taken from its orbital, as calculated in the same structure without that carrier. Not all of that study's levels are settled.", "At a charge of −2, its 6 nearest O (at first 2.12 to 2.15 Å away) move about 0.15 Å outwards. At a charge of −1, with one unpaired electron and 70% of the atoms' spin on one O, its 6 nearest O (at first 2.12 to 2.15 Å away) move about 0.15 Å outwards. At a charge of +2, one O atom nearby moves 1.9 Å, into the empty site, and then has 2 O at 1.50 Å.", "At a charge of +1, HSE06 leaves a force of 1.8 eV/Å, net of any in the perfect cell, on an atom of a localised state that misses being stable by 0.18 eV, so that state might gain up to some tenths of an eV by relaxing. With self-interaction taken out, the study in r²SCAN traps a hole 1.63 eV from the valence-band top, at a charge of −1. Methods can differ by half an eV or more on such a carrier, even on one structure.", "HSE06 often makes so wide a gap too narrow, by a few tenths of an eV or, in the widest, by over 2 eV, so levels may lie further from one edge or both than is given, and one just inside the true gap may be missed."]}, "run_times": {"this_property": ["Our DFT code, r²SCAN single point (6 atoms, 144 k-points): 4 s on 4 vCPUs (Intel Xeon 6975P-C).", "Our DFT code, HSE06 single point with band energies (6 atoms, 144 k-points, bands at 3 k-points): 22 s on 16 vCPUs (Intel Xeon).", "Our DFT code, r²SCAN single point with band energies (6 atoms, 400 k-points, bands at 4 k-points): 8 s on 4 vCPUs (Intel Xeon).", "Our DFT code, r²SCAN DFPT Γ-point phonons, permittivity and Born charges with their ground state (6 atoms, 243 k-points, further k-points of its own for the field's response): 14 s on 16 vCPUs (AMD EPYC).", "pydefect, finite-size charge corrections, 37 runs: 1 to 4 s each on 4 vCPUs (AMD EPYC), summing to 92 s.", "Its runs, timed or not, include those on the perfect crystal, and the semilocal search for the defect's structures."]}}